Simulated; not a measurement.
{"formula": "Hf2CrAl", "space_group": "P4/mmm", "property": "relaxed structure and formation energy", "method": {"name": "r²SCAN", "program": "dft", "known_error": "On magnetic metals in our tests, it missed measured formation enthalpies by 0.08 eV per atom and volumes by 2% on average. Its competing phases and elements may have used any of our builds. Put on one zero, their energies agreed within 0.13 meV per atom in nine of ten, but about one magnetic run in fifty ended in another state."}, "notes": ["A learned potential took the relaxation's first steps, and DFT finished it. No distortion of lower symmetry was looked for, except any that an order of spins or orbitals brings, so the crystal may be unstable against one.", "The values with spin–orbit coupling rest on a further run, with no atom moved and the spins started along c. All the others leave it out.", "The hull is built from a list of measured and predicted phases of these elements, in the same method. Most of those were relaxed by a learned potential and then loosely by DFT, which in a few left the potential's cell as it was.", "In our tests the cohesive energies of 22 transition metals missed by 0.4 eV per atom on average, and a compound carries its elements' errors in proportion.", "The states at the Fermi level are averaged over about 0.1 eV.", "The formation energy is relative to hcp Hf, antiferromagnetic bcc Cr and fcc Al.", "Our list of phases has no other structure of this formula, so none was compared.", "r²SCAN puts the magnetic metals Cr, Fe and Co too low in energy beside many of their compounds, so one that has been made can seem unstable, most of all where that element is among its competing phases. In our tests, the formation energies of CoSb, Co₂P, Zr₂Co, HfCo₂, FeGe, FeSi and Cr₃Si lay about 0.1 to 0.2 eV per atom above measured ones, but those of Pt's alloys with Cr or Fe (CrPt₃, FePt, FePt₃ and Fe₃Pt) lay about as far below.", "r²SCAN can give a metal moments that are too large, or that the real one lacks, and can choose the wrong order."], "caution": "Some of these results are doubtful; see the notes after them.", "values": {"formation_energy_eV_per_atom": -0.139, "energy_above_hull_meV_per_atom": 121, "cohesive_energy_eV_per_atom": 5.09, "band_gap_eV": 0.0, "states_at_fermi_level_per_eV_per_atom": 0.61, "unenhanced_sommerfeld_coefficient_mJ_per_K2_per_mol_of_atoms": 1.43, "density_g_per_cm3": 10.25, "volume_Å3_per_atom": 17.66, "magnetic_order": "ferromagnetic", "kind_of_order_is_decided_in_this_method": false, "net_moment_μB_per_formula_unit": 0.73, "formation_energy_with_spin_orbit_eV_per_atom": -0.144, "band_gap_with_spin_orbit_eV": 0.0, "states_at_fermi_level_with_spin_orbit_per_eV_per_atom": 0.62, "dimensions_of_bonding": 3, "is_polar": false, "nearest_neighbours_Å": {"Hf–Cr": 2.78, "Hf–Al": 2.91}, "neighbours": {"Hf": "4 Cr at 2.78 Å, 4 Al at 2.91 Å and 6 Hf (1 at 3.03, 4 at 3.29 and 1 at 3.48 Å)", "Cr": "8 Hf at 2.78 Å and 2 Al at 3.25 Å", "Al": "8 Hf at 2.91 Å, 2 Cr at 3.25 Å and 4 Al at 3.29 Å"}, "shortest_distances_of_other_pairs_Å": {"Cr–Cr": 3.29}, "lowest_mixture_of_other_formulas": [{"formula": "Hf4Al3", "space_group": "P6/mmm", "share_of_atoms": 0.583, "formation_energy_eV_per_atom": -0.446, "structure_is_from": "the Materials Project"}, {"formula": "Cr", "share_of_atoms": 0.25}, {"formula": "Hf", "share_of_atoms": 0.167}], "energy_above_that_mixture_meV_per_atom": 121}, "structure": {"cell": {"a": 3.295, "c": 6.505}, "sites": [["Hf", "2g", 0, 0, 0.2329], ["Cr", "1c", 0.5, 0.5, 0], ["Al", "1d", 0.5, 0.5, 0.5]], "relaxed_in": "r²SCAN", "before_relaxation": {"source": "a calculated one from the Alexandria database", "space_group": "P4/mmm", "cell": {"a": 3.295, "c": 6.54}, "sites": [["Hf", "2g", 0, 0, 0.2295], ["Cr", "1c", 0.5, 0.5, 0], ["Al", "1d", 0.5, 0.5, 0.5]]}}, "notes_on_the_results": {"notes": ["The magnetic order is undecided, since the lowest states are too close to rank with confidence."]}, "run_times": {"relaxation_and_ground_state": ["The learned potential PET-OMat, first guess at the structure, which DFT may not use (4 atoms): 9 s on 4 vCPUs (Intel Xeon).", "r²SCAN single point, 14 runs: from 6 s (4 atoms, 576 k-points, light settings) to 93 s (8 atoms, 288 k-points, spin-polarised, light settings) on 4 vCPUs (Intel Xeon), summing to 7.4 min.", "r²SCAN single point, 2 runs (spin-polarised): 44 s (8 atoms, 1,536 k-points) and 51 s (16 atoms, 180 k-points, light settings) on 16 vCPUs (Intel Xeon).", "r²SCAN relaxation, 3 runs (4 atoms): from 19 s (512 k-points, spin-polarised, 5 steps) to 37 s (486 k-points, spin-polarised, 7 steps) on 4 vCPUs (Intel Xeon), summing to 78 s.", "r²SCAN relaxation, 6 runs (spin-polarised): from 11 s (8 atoms, 256 k-points, 5 steps) to 55 s (8 atoms, 256 k-points, 11 steps) on 16 vCPUs (Intel Xeon), summing to 2.6 min.", "r²SCAN single point with band energies (4 atoms, 3,072 k-points, bands at 269 k-points, spin-polarised): 18 s on 16 vCPUs (Intel Xeon).", "r²SCAN single point with density of states (4 atoms, 2,000 k-points, spin-polarised): 47 s on 4 vCPUs (Intel Xeon).", "r²SCAN+SOC single point with density of states (4 atoms, 2,000 k-points): 44 s on 16 vCPUs (Intel Xeon).", "Together these used 2.0 vCPU-hours."]}}